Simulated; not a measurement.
{"formula": "CaFe4As12", "space_group": "Im-3", "property": "Bader charges", "method": {"name": "r²SCAN, with Bader's analysis of the density", "program": "our DFT code", "known_error": "In our tests on over 100 crystals, our DFT code's and VASP's mean charges of an element differed by 0.01 e in the median, and by about 0.3 e at most, in perchlorates, where our DFT code's match a calculation with all the electrons."}, "notes": ["A Bader charge is not an oxidation state: in a salt it's usually smaller, and in an alloy it also counts how the atoms share the space.", "Our own script averages the atoms' charges, and gives any maximum of the density on a bond between two like atoms of a non-metal or metalloid to those atoms.", "Electrons between the atoms, as in an electride, count as an atom's unless the density has a maximum there.", "The remaining notes are on the crystal's structure and ground state.", "r²SCAN puts the magnetic metals Cr, Fe and Co too low in energy beside many of their compounds, so one that has been made can seem unstable, most of all where that element is among its competing phases.", "r²SCAN can give a metal moments that are too large, or that the real one lacks, and can choose the wrong order."], "structure": {"cell": {"a": 8.314}, "sites": [["Ca", "2a", 0, 0, 0], ["Fe", "8c", 0.25, 0.25, 0.25], ["As", "24g", 0, 0.1531, 0.3439]], "relaxed_in": "r²SCAN", "starting_structure": "a calculated one from the Alexandria database"}, "values": {"mean_charges_e": {"Ca": 1.42, "Fe": 0.3, "As": -0.22}, "mean_basin_volumes_Å3": {"Ca": 13.1, "Fe": 11.2, "As": 19.1}}, "ground_state": {"method": "r²SCAN", "program": "our DFT code", "energy_above_hull_meV_per_atom": 3, "magnetic_order": "antiferromagnetic"}, "run_times": {"this_property": ["Our DFT code, r²SCAN single point with Bader charges (34 atoms, 256 k-points, spin-polarised): 62 s on 16 vCPUs (AMD EPYC)."]}}